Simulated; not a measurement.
{"material": "amorphous Si₃₆B₃₅Y₂₉ oxide", "nominal_atomic_percent": {"B": 13.06, "O": 62.69, "Si": 13.43, "Y": 10.82}, "how_its_cells_were_made": "The learned potential PET-MAD-S 1.6 cooled 6 melts of about 100 atoms (starting temperature 4000 to 4400 K) at 110 to 120 K/ps, with its pressure corrected to DFT's, to 45% of their starting temperature, and then to 300 K in a few ps. VASP, in r²SCAN+rVV10 without spin, then relaxed each glass's atoms and volume at 0 K. Springs kept the hot anions from pairing. So fast a quench leaves more disorder than a real glass has, and the composition may really crystallise or unmix.", "cell": "Number 3 of 6. One cell's values scatter about the glass's.", "atoms_in_the_cell": {"B": 13, "O": 62, "Si": 13, "Y": 11}, "structure": {"method": "A learned potential's quench, last relaxed in r²SCAN+rVV10 by our DFT code.", "cubic_cell_side_angstrom": 10.669, "positions_angstrom": {"B": [[9.64, 7.32, 4.71], [5.88, 6.43, 7.6], [6.51, 9.15, 7.37], [1.35, 10.62, 5.5], [6.58, 6.76, 3.46], [2.48, 4.55, 4.86], [10.07, 9.18, 10.21], [9.3, 5.27, 3.26], [6.18, 2.3, 1.76], [0.53, 3.94, 3.35], [10.3, 0.94, 0.4], [4.33, 5.96, 0.47], [6.78, 6.79, 0.83]], "O": [[3.29, 9.78, 2.51], [6.92, 3.44, 1.44], [9.39, 6.6, 3.56], [0.68, 5.57, 7.64], [10.06, 1.75, 1.39], [9.01, 3.58, 9.57], [2.29, 3.64, 0.21], [9.17, 8.21, 10.52], [2.81, 4.17, 8.23], [0.27, 0.24, 4.65], [3.72, 3.85, 4.68], [5.87, 2.85, 4.43], [7.95, 6.03, 0.16], [6.67, 8.15, 0.69], [2.03, 10.59, 0.49], [7.53, 9.83, 8.16], [0.49, 2.95, 7.97], [2.45, 9.95, 5.03], [8.38, 4.41, 3.69], [9.06, 1.47, 7.91], [9.59, 6.76, 5.95], [3.47, 1.4, 3.94], [0.68, 9.41, 2.53], [0.11, 6.14, 10.49], [4.39, 7.91, 5.17], [6.25, 7.75, 8.0], [9.27, 4.32, 6.7], [0.16, 1.4, 9.84], [9.94, 8.62, 4.62], [5.1, 10.18, 4.35], [6.79, 8.99, 6.01], [1.62, 3.8, 5.86], [5.22, 9.98, 7.61], [4.41, 1.71, 6.36], [10.39, 4.76, 2.48], [3.11, 8.92, 9.33], [0.06, 2.84, 3.87], [2.04, 7.83, 1.0], [6.65, 5.31, 7.79], [6.55, 8.12, 3.61], [2.71, 5.9, 5.22], [6.81, 1.19, 2.17], [4.83, 2.51, 1.87], [4.78, 3.52, 9.91], [6.4, 1.62, 8.04], [6.3, 5.85, 4.44], [0.31, 9.03, 9.22], [1.75, 4.55, 3.52], [8.37, 2.19, 5.19], [6.69, 6.22, 2.18], [8.89, 10.46, 3.0], [1.23, 0.48, 6.73], [7.87, 0.93, 10.13], [9.12, 6.47, 8.49], [9.91, 10.26, 0.38], [3.35, 5.83, 10.11], [5.59, 6.19, 0.02], [2.4, 7.69, 7.06], [5.4, 10.54, 0.18], [3.74, 1.13, 8.8], [3.91, 5.72, 1.72], [4.61, 6.22, 7.1]], "Si": [[3.32, 4.13, 9.77], [10.22, 9.84, 3.59], [9.29, 6.63, 10.1], [9.75, 5.76, 7.19], [1.44, 4.15, 7.42], [9.92, 2.45, 8.97], [4.39, 2.37, 4.88], [1.99, 9.35, 1.56], [4.93, 0.94, 7.7], [7.7, 0.73, 8.57], [5.71, 8.77, 4.85], [3.56, 10.44, 3.95], [3.48, 6.97, 6.15]], "Y": [[10.3, 2.15, 5.92], [3.86, 1.27, 0.42], [1.76, 7.32, 9.06], [7.33, 4.05, 5.68], [8.64, 2.19, 2.99], [7.55, 10.13, 1.11], [6.93, 4.19, 9.85], [1.61, 5.62, 1.38], [1.84, 10.6, 8.8], [5.34, 4.48, 2.91], [5.16, 8.77, 9.74]]}}, "density": {"method": "The volume that VASP's r²SCAN+rVV10 gave after the learned potential's quench.", "known_error": "It was 4% from the measured density (root mean square) in 45 oxide glasses and dense films.", "g_per_cm3": 3.38}, "thermal_conductivity": {"method": "Calculated by the harmonic theory of Allen and Feldman, in r²SCAN+rVV10 without spin, by our plane-wave PAW DFT code. That relaxed the cell's atoms again at its volume, to 0.003 eV/Å, and found its force constants by perturbation theory, at 500 eV and Γ. They were interpolated to 4×4×4 wavevectors, with the long-ranged forces of the Born charges. A mode's diffusivity sums its couplings to the others by the heat flux, and we gave that sum's delta function a Gaussian's standard deviation of 1.5 meV, which is four spacings of the lower half of the modes. The modes have Bose–Einstein statistics, and the structure is frozen at every temperature. Anharmonicity, the long free paths of sound waves, any electrons' heat and a film's interfaces are left out.", "known_error": "It usually reads low, and it failed its check on films. For about 55 bulk oxide glasses at room temperature, it gave a median 0.8 of the measured value, and 0.65 to 1.1 for eight in ten. About a quarter of those were measured as diffusivities, which we multiplied by our own heat capacities. For 19 oxide and nitride films the median was 0.8 too, but that range was 0.5 to 1.6, and it predicted the changes between one laboratory's films no better than assuming none. In–Zn and In–Ga–Zn oxides read 0.45 to 0.75, and no oxide of Hf or Zr could be checked. Other temperatures are nearly unchecked, and the cold values can be much lower still, as Si₃N₄'s was at 100 K.", "at_300_k_w_per_m_k": 0.75, "along_x_y_and_z_at_300_k_w_per_m_k": [0.722, 0.759, 0.769], "by_temperature_w_per_m_k": {"100 K": 0.397, "150 K": 0.537, "200 K": 0.633, "250 K": 0.7, "300 K": 0.75, "400 K": 0.818, "500 K": 0.86, "600 K": 0.888}}, "dielectric_response": {"method": "Perturbation theory in r²SCAN+rVV10 by our DFT code, on a shifted 2×2×2 mesh, with the ions' part from the harmonic modes at Γ. One soft mode can dominate that part in a cell.", "known_error": "These weren't themselves checked against measurements. In 356 oxide cells both constants were a median 2% above those of a method in VASP, whose static constant erred by about 25% against measured oxides. That one was 1.6 to 1.8 times too high for five of nine films with much La or Zr, and only 0.4 to 0.6 of the four highest measured constants, those of Nb₂O₅, SrTa₂O₆, LaLuO₃ and a bismuth borate.", "electronic_dielectric_constant": 2.84, "static_dielectric_constant": 8.55, "mean_born_charges_e": {"B": 2.31, "O": -1.83, "Si": 3.32, "Y": 3.65}}, "run_times": ["r²SCAN+rVV10 relaxation, perturbation theory with a field and Allen–Feldman sums in our DFT code (99 atoms): 399 s on 16 vCPUs (AMD EPYC)."]}